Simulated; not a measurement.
{"material": "amorphous Ge₄₀S₃₂Se₂₈", "nominal_atomic_percent": {"Ge": 40.0, "S": 32.0, "Se": 28.0}, "how_its_cells_were_made": "A learned potential (a NEP) cooled 6 melts of about 100 atoms (starting temperature 1200 K) at 0.7 K/ps, under 0.3 GPa, and another, PET-MAD, annealed them. VASP, in r²SCAN+rVV10 without spin, then relaxed each glass's atoms and volume at 0 K. The melts were cooled under a load, which was chosen to bring six trial glasses near their measured densities. So fast a quench leaves more disorder than a real glass has, and the composition may really crystallise or unmix.", "cell": "Number 3 of 6. One cell's values scatter about the glass's.", "atoms_in_the_cell": {"Ge": 40, "S": 32, "Se": 28}, "structure": {"method": "A learned potential's quench, last relaxed in r²SCAN+rVV10 by our DFT code.", "cubic_cell_side_angstrom": 13.808, "positions_angstrom": {"Ge": [[2.62, 4.8, 6.69], [5.1, 3.16, 7.94], [7.72, 9.97, 9.4], [3.98, 5.69, 10.02], [5.16, 9.5, 3.53], [11.58, 10.92, 11.65], [9.48, 12.3, 10.89], [10.85, 4.48, 2.15], [10.73, 8.33, 9.71], [8.85, 5.41, 3.41], [5.94, 6.29, 7.14], [2.42, 8.66, 5.15], [9.88, 11.11, 1.89], [6.89, 4.64, 0.49], [12.91, 8.96, 0.44], [2.62, 1.31, 12.94], [13.27, 2.04, 3.27], [6.8, 12.77, 2.41], [2.3, 12.34, 4.25], [4.92, 8.04, 10.32], [11.33, 4.0, 13.49], [3.21, 4.8, 0.34], [9.05, 2.39, 5.23], [4.39, 10.25, 9.09], [13.74, 9.12, 10.93], [10.61, 0.5, 8.36], [3.92, 0.3, 6.66], [11.05, 1.3, 11.81], [2.39, 11.37, 7.86], [11.83, 8.65, 3.28], [2.22, 11.76, 11.44], [13.66, 5.71, 4.28], [13.36, 13.48, 6.11], [11.67, 4.54, 7.22], [5.85, 1.26, 13.71], [7.83, 8.02, 1.61], [0.9, 1.6, 7.26], [4.45, 1.65, 1.84], [2.83, 8.26, 12.8], [11.67, 4.97, 10.45]], "S": [[6.77, 11.01, 3.82], [7.13, 7.89, 9.84], [8.6, 7.6, 3.68], [5.1, 5.0, 13.0], [13.09, 4.05, 9.09], [12.16, 0.62, 10.0], [9.72, 9.83, 8.39], [5.62, 0.63, 3.48], [10.22, 2.54, 7.41], [3.62, 6.68, 7.86], [11.05, 7.83, 1.4], [7.59, 11.16, 11.28], [8.32, 10.01, 0.72], [4.29, 11.9, 10.7], [4.97, 8.72, 12.47], [4.77, 8.48, 5.45], [9.46, 0.04, 12.59], [4.59, 1.39, 11.88], [13.1, 13.62, 3.89], [10.6, 10.43, 3.89], [8.69, 13.63, 9.17], [0.01, 9.26, 2.62], [4.11, 12.08, 5.82], [8.98, 4.72, 5.51], [10.14, 3.44, 11.5], [1.2, 13.74, 11.89], [2.66, 0.44, 1.2], [9.01, 13.14, 2.49], [0.85, 11.09, 9.75], [12.82, 8.21, 9.0], [2.33, 6.85, 0.75], [10.42, 8.91, 11.81]], "Se": [[0.7, 11.24, 6.06], [3.55, 3.8, 2.5], [12.57, 5.78, 12.48], [12.01, 7.18, 5.18], [13.42, 3.6, 5.49], [6.28, 10.95, 7.82], [2.93, 10.1, 3.02], [12.53, 1.9, 13.53], [7.8, 2.58, 13.5], [8.41, 6.38, 13.74], [1.67, 3.52, 12.84], [4.99, 4.24, 5.81], [2.43, 13.73, 8.52], [11.2, 12.69, 6.81], [10.72, 2.28, 3.07], [11.76, 11.39, 0.35], [5.48, 7.95, 1.78], [6.43, 4.63, 9.18], [9.84, 6.12, 9.47], [6.75, 4.43, 2.84], [2.51, 1.63, 5.32], [1.78, 7.39, 10.88], [13.2, 5.14, 2.04], [2.95, 3.2, 8.86], [2.14, 6.31, 4.21], [1.86, 10.42, 13.39], [6.13, 12.7, 0.15], [5.99, 1.0, 7.54]]}}, "density": {"method": "The volume that VASP's r²SCAN+rVV10 gave after the learned potential's quench.", "known_error": "It was about 4% under the measured density in 32 chalcogenide glasses and films.", "g_per_cm3": 3.87}, "thermal_conductivity": {"method": "Calculated by the harmonic theory of Allen and Feldman, in r²SCAN+rVV10 without spin, by our plane-wave PAW DFT code. That relaxed the cell's atoms again at its volume, to 0.003 eV/Å, and found its force constants by perturbation theory, at 300 eV and Γ. They were interpolated to 4×4×4 wavevectors, with the long-ranged forces of the Born charges. A mode's diffusivity sums its couplings to the others by the heat flux, and we gave that sum's delta function a Gaussian's standard deviation of 0.51 meV, which is four spacings of the lower half of the modes. The modes have Bose–Einstein statistics, and the structure is frozen at every temperature. Anharmonicity, the long free paths of sound waves, any electrons' heat and a film's interfaces are left out.", "known_error": "It usually reads low, and it failed its check on changes. For about 35 chalcogenide glasses and films at room temperature, it gave a median of about 0.75 of the measured value, and 0.6 to 1.15 for eight in ten. Most bulk selenides read about 0.7, as did Ge₂Sb₂Te₅, the best-measured film, while one laboratory's films and two Te-rich glasses mostly read high. It followed the changes among bulk Ge–Ga–Se glasses, but among like tellurides it did worse than assuming none. Other temperatures are unchecked, and many such glasses soften or crystallise below 600 K.", "at_300_k_w_per_m_k": 0.199, "along_x_y_and_z_at_300_k_w_per_m_k": [0.181, 0.25, 0.165], "by_temperature_w_per_m_k": {"100 K": 0.167, "150 K": 0.184, "200 K": 0.192, "250 K": 0.196, "300 K": 0.199, "400 K": 0.201, "500 K": 0.202, "600 K": 0.203}}, "dielectric_response": {"method": "Perturbation theory in r²SCAN+rVV10 by our DFT code, on one shifted k-point, with the ions' part from the harmonic modes at Γ. One soft mode can dominate that part in a cell.", "known_error": "These weren't checked against measurements, and defect levels in a quenched cell's gap can inflate them. In 99 chalcogenide cells the electronic constant was a median 6% above that of a method in VASP, and the static one 9%. In this cell, the program warned that the k-points may be too few for this response.", "electronic_dielectric_constant": 7.38, "static_dielectric_constant": 13.7, "mean_born_charges_e": {"Ge": 2.38, "S": -1.73, "Se": -1.42}}, "run_times": ["r²SCAN+rVV10 relaxation, perturbation theory with a field and Allen–Feldman sums in our DFT code (100 atoms): 733 s on 16 vCPUs (AMD EPYC)."]}